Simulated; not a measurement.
{"formula": "RbNa2MnI6", "space_group": "P1", "property": "plasma frequency and Fermi velocity", "method": {"name": "r²SCAN+U+rVV10 (U = 1.7 eV on Mn)", "program": "The DFT code and BoltzTraP2 26.3.1", "known_error": "In our tests on 28 metals, its plasma frequencies missed the measured ones by 13% in the median and were mostly too high, most of all in the magnets Fe and FeSn, at 1.7 and 2.6 times the measured."}, "notes": ["BoltzTraP2 interpolated the bands from 751 irreducible k-points. The sums over the Fermi surface are at 300 K, without spin–orbit coupling. The plasma frequency is Drude's, unscreened. All electrons are taken to have one mean free path λ, which isn't calculated. Correlations that make electrons heavier are left out.", "These figures depend on the U, and this method can leave a real Mott insulator metallic.", "These are the figures of the magnetic order that is given, and can change much with that order.", "The remaining notes are on the crystal's structure and ground state.", "r²SCAN+U+rVV10 can choose the wrong magnetic order, or give one to a crystal that really has none."], "caution": "Some of these results are doubtful; see the notes after them.", "structure": {"cell": {"a": 7.523, "b": 7.757, "c": 7.79, "alpha": 68.86, "beta": 68.56, "gamma": 74.14}, "sites": [["Rb", "1a", 0, 0, 0], ["Na", "1a", 0.2367, 0.1904, 0.3341], ["Na", "1a", 0.6201, 0.6582, 0.9399], ["Mn", "1a", 0.1597, 0.6098, 0.621], ["I", "1a", 0.0242, 0.5047, 0.024], ["I", "1a", 0.3986, 0.8161, 0.6248], ["I", "1a", 0.4656, 0.4319, 0.3871], ["I", "1a", 0.4963, 0.05, 0.9951], ["I", "1a", 0.9095, 0.4147, 0.6179], ["I", "1a", 0.915, 0.9369, 0.5053]], "relaxed_in": "r²SCAN+U+rVV10 (U = 1.7 eV on Mn)", "starting_structure": "a calculated one from the Alexandria database"}, "values": {"plasma_frequency_eV": 0.16, "rms_fermi_velocity_1e5_m_per_s": 1.14, "resistivity_times_mean_free_path_1e-16_ohm_m2": null, "lowest_plasma_frequency_eV": 0.12, "highest_plasma_frequency_eV": 0.19, "resistivity_times_mean_free_path_along_best_axis_1e-16_ohm_m2": null, "resistivity_times_mean_free_path_along_worst_axis_1e-16_ohm_m2": null, "spin_polarisation_of_current_percent": 100}, "ground_state": {"method": "r²SCAN+U+rVV10", "program": "dft", "energy_above_hull_meV_per_atom": 112, "magnetic_order": "ferromagnetic", "kind_of_order_is_decided_in_this_method": false}, "notes_on_the_results": {"notes": ["The plasma frequency is 0.19 eV at 19° from the normal to the bc plane, 0.15 at 14° from the normal to the ac plane and 0.12 at 12° from c, with a root mean square of 0.16.", "The resistivity times λ is 1700 × 10⁻¹⁶ Ω m² at 24° from the normal to the bc plane, 2600 at 19° from the normal to the ac plane and 3600 at 15° from c, with a harmonic mean of 2400. A product of over 999 isn't given as a value, since it is only rough, and the k-mesh's noise can make it far too low.", "The mean plasma frequency is 0.16 eV for the majority spin and 0.01 eV for the minority spin, which add in squares. In these sums the two spins have 0.03 and 0.00 states per eV and atom. With one relaxation time, the current's spin polarisation is 100%, in favour of the majority spin.", "A plasma frequency under 0.2 eV may be mostly the k-mesh's noise.", "In this method it has few carriers, whose number rests on a slight overlap of the bands, so these figures are only rough.", "The remaining notes are on the crystal's structure and ground state.", "The magnetic order is undecided, since the lowest states are too close to rank with confidence.", "The gap depends on the order: in r²SCAN+U+rVV10 and on the same k-points, another state, with opposed spins and no net moment, has a gap of 0.24 eV.", "The crystal comes out as a metal with its U, which suits insulators: a U favours moments, and an order of charges or orbitals that would open a gap can be missed.", "Spin–orbit coupling takes the ground state's density of states at the Fermi level from 0.05 to 0.12 per eV per atom."]}, "run_times": {"this_property": ["r²SCAN+U+rVV10 single point with band energies, 5 runs (10 atoms, 252 k-points, spin-polarised): from 93 s (bands at 320 k-points) to 8.7 min (bands at 106 k-points) on 16 vCPUs, summing to 18 min.", "BoltzTraP2, band interpolation and Boltzmann transport, 3 runs (10 atoms, 10 bands): from 3 s (106 irreducible k-points) to 5 s (751 irreducible k-points) on 4 vCPUs (AMD EPYC), summing to 13 s.", "Together these used 4.8 vCPU-hours."]}}